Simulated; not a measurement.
{"property": "hyperfine couplings of a paramagnetic defect, as ESR and ENDOR would see them", "host": "wurtzite GaN", "formula": "GaN", "defect": "Be on a site of Ga next to Fe on a site of Ga", "symbol": "Be_Ga–Fe_Ga", "charge": 0, "spin_S": "3", "method": "Every coupling is calculated by DFT, and not measured, in the plane-wave PAW program VASP 6.6.1 (a patched build), with the tensors as in Szász, Hornos, Marsman and Gali (Phys. Rev. B 88, 075202). Each is under its method's name: the screened hybrid HSE06; DD-PBE0, an unscreened hybrid with a share of 1/ε∞ = 0.184 of exact exchange (with ε∞ from r²SCAN in our DFT code); the meta-GGA r²SCAN; or the GGA PBEsol. With less exact exchange a trapped carrier tends to spread further. The cell has 156 sites, on r²SCAN's lattice from our DFT code, with the Γ point alone, a cutoff of 405 eV and the PAW files Be_sv, Fe_pv, Ga_d_GW and N. The starting structure and the spin came from an earlier search over sites, shapes and spins, in r²SCAN and HSE06 in our DFT code. HSE06 relaxed it at that spin, aiming at forces under 0.05 eV/Å. Each method was then made self-consistent at that one structure and spin, from HSE06's orbitals. To show the one k-point's error, which is probably smaller in the hybrids, PBEsol was also run on a 2×2×2 Monkhorst–Pack mesh. The contact term includes VASP's perturbative term for the core's polarisation at Fe and N, which VASP finds with a GGA's potential in every method. It leaves out the frozen core's polarisation at Ga. No zero-field splitting is given, since this method can't give one for spins on heavier atoms or on separate anions. The calculation is scalar-relativistic, with no spin–orbit coupling, and so has no g shift and no orbital term. It has no vibrations either. Nuclear spins, moments and abundances are from EasySpin's table, after Stone (IAEA INDC(NDS)-0658 and 0650).", "lab_check": "For transition-metal guests' own nuclei, the method missed its check against 28 measured couplings: HSE06's median error in a coupling's size was 39%, with 8 within 30%. DD-PBE0's was 39%, r²SCAN's 51% and PBEsol's 48%. Even the 16 d³ and d⁵ ions of V to Fe, which have little orbital moment, were all too small in size in HSE06, by 30 to 57%. The 5 d⁷ and d⁸ ions of Co, Ni and Cu, whose orbital term is left out, were all too large, by 15 to 216%. For nuclei other than transition-metal guests' own, the method passed its check against 73 measured couplings of 45 centres: HSE06's median error in a coupling's size was 7%, with 65 within 30%. DD-PBE0's was 7%, r²SCAN's 10% and PBEsol's 19%. HSE06's median error in 16 measured quadrupole couplings' sizes was 8%, and 58 of 71 centres had the point group of their source's model. Signs weren't checked, and many of the measured values were read from abstracts or from others' tables. Another 8 measured centres have no finished calculation.", "known_error": "In tests in HSE06 on a few centres, the largest coupling of the atom with the most spin changed by up to 7% in a cell twice as large (5 centres, in SiC, AlN, Si₃N₄ and HfO₂), by up to 3% with a higher cutoff and finer grids (9 centres), and by under 1% when relaxed further (10). In the first two of those tests, weaker couplings changed by up to 11% and 6%. All of those were at the Γ point. For five more centres in smaller cells of InGaZnO₄, In₂O₃ and ZnO, three of them at a mean-value point, the higher cutoff and finer grids changed none by over 4%. In narrower gaps the spin reaches further, and the errors are larger: for Se⁺ in Si, in PBEsol, 512 sites on a mesh changed the nearest Si's coupling by about 20%, and a weaker one by over a factor of two. Each PAW file was tested on a few small radicals or free ions, against all-electron X2C in PySCF in the same functional, with the coupling's operator by our own code. Each isotope below has VASP's error in a for the worst test with s-like spin, and for the worst with pure p or d spin, whose a comes from polarisation alone, where there was such a test. Those errors are percentages of the all-electron HSE06 value, and a positive one lies on the side away from zero. With p or d spin, much of r²SCAN's and PBEsol's difference from HSE06 in a is this error in the core's treatment, so b and the atoms' spins compare the functionals more fairly. The field gradients weren't tested in that way. Quadrupole couplings of B, Zn, Ga, Ge and In may be somewhat off. Searching 61 defects again, with three times the random moves, found a lower state at 7 of their 183 stable charges (4%).", "definitions": "Couplings are for H = S·A·I, with the state's whole spin S, and include the sign of the isotope's magnetic moment. The isotropic part a is the contact term. The axial part b is half of the dipolar principal value of largest size, so an axial tensor has a + 2b along its axis and a − b across it. At g = 2, 28.0 MHz splits a line by 1 mT. Vzz is the electric field gradient's principal value of largest size, and η is |Vxx − Vyy|/|Vzz|. In the methods other than HSE06, b and Vzz are from the principal values whose axes lie nearest to HSE06's. An atom's spin is the net spin, in electrons, of all the space that is nearer to it than to any other atom, so a vacancy's is shared among its neighbours. The parts by angular momentum are those within its PAW sphere, which misses much of a diffuse orbital and can take in some of a neighbour's. Places are in Å from the defect's middle. They and the axes are in the Cartesian frame of the primitive cell below. A small v is a vacancy.", "notes": ["The search's lowest state has opposed spins, whose couplings one determinant can't give, so the state with those spins parallel is given by our choice.", "Another state, with Sz = 2, was relaxed too, and in HSE06 lies 0.23 eV below this one, so this isn't HSE06's ground state. That one has opposed spins, and so is a mixture of spin states, whose own energies usually lie further apart.", "In PBEsol and PBEsol on the mesh a level is partly filled, or a filled one lies above an empty one, so there the state isn't a gapped ground state at this spin.", "Spin lies in the d shell of Fe. Except in high-spin d⁵ and octahedral d³, the missing orbital term can change its couplings by up to a factor of three, or even their sign.", "The quadrupole coupling of Be may be somewhat too large, through its PAW file.", "In r²SCAN the a of Be is a little rough. "], "structure_in_HSE06": {"in_words": "One Be lies 0.45 Å from a 4-fold site of Ga, with 3 N at 1.71 to 1.72 Å. One Fe lies on a 4-fold site of Ga, with 4 N at 1.96 to 1.98 Å. Those two atoms are 3.16 Å apart.", "atoms_as_element_x_y_z_spin": ["Be 1.57 0.00 -0.22 0.02", "Fe -1.57 0.00 0.22 4.14", "N 0.10 0.86 -0.40 0.18", "N 3.04 0.85 -0.39 0.02", "N 1.56 -1.71 -0.39 0.02", "N -1.63 -1.86 -0.41 0.17", "N -1.63 0.00 2.20 0.15", "N -3.21 0.92 -0.41 0.16", "N 1.55 0.00 2.45 0.80"]}, "spin_on_all_atoms_by_element": {"HSE06": {"Be": 0.02, "Fe": 4.14, "Ga": 0.09, "N": 1.75}, "DD-PBE0": {"Be": 0.02, "Fe": 4.08, "Ga": 0.1, "N": 1.8}, "r²SCAN": {"Be": 0.02, "Fe": 4.0, "Ga": 0.1, "N": 1.88}, "PBEsol": {"Be": 0.02, "Fe": 3.84, "Ga": 0.17, "N": 1.96}, "PBEsol on the mesh": {"Be": 0.03, "Fe": 3.84, "Ga": 0.18, "N": 1.95}}, "isotopes": {"⁵⁷Fe": {"I": "1/2", "γ/2π_MHz/T": 1.379, "natural_abundance_percent": 2.119, "tests_on_radicals": {"with pure d spin": {"all_electron_a_in_HSE06_MHz": -40.0, "VASP's_error_percent": {"HSE06": -3, "r²SCAN": 23, "PBEsol": 2}}}}, "⁹Be": {"I": "3/2", "γ/2π_MHz/T": -5.983, "Q_barn": 0.0529, "natural_abundance_percent": 100.0, "tests_on_radicals": {"with s-like spin": {"all_electron_a_in_HSE06_MHz": -180, "VASP's_error_percent": {"HSE06": 0, "r²SCAN": -8, "PBEsol": 1}}, "VASP's_error_in_b_in_HSE06_percent": -4}}, "¹⁴N": {"I": "1", "γ/2π_MHz/T": 3.078, "Q_barn": 0.02044, "natural_abundance_percent": 99.632, "tests_on_radicals": {"with s-like spin": {"all_electron_a_in_HSE06_MHz": 127, "VASP's_error_percent": {"HSE06": 2, "r²SCAN": 13, "PBEsol": 5}}, "with pure p spin": {"all_electron_a_in_HSE06_MHz": 26.2, "VASP's_error_percent": {"HSE06": 6, "r²SCAN": 67, "PBEsol": 22}}, "VASP's_error_in_b_in_HSE06_percent": 3}}, "⁶⁹Ga": {"I": "3/2", "γ/2π_MHz/T": 10.248, "Q_barn": 0.171, "natural_abundance_percent": 60.108, "tests_on_radicals": {"with s-like spin": {"all_electron_a_in_HSE06_MHz": 1783, "VASP's_error_percent": {"HSE06": -1, "r²SCAN": -3, "PBEsol": 0}}, "with pure p spin": {"all_electron_a_in_HSE06_MHz": -310, "VASP's_error_percent": {"HSE06": 22, "r²SCAN": 31, "PBEsol": 5}}, "VASP's_error_in_b_in_HSE06_percent": -2}}}, "about_the_shells": "No symmetry was imposed on the runs. The approximate point group has those of the crystal's operations that keep the nearby atoms within 0.07 Å (0.2 Å in a flexible network, if its bonds match), and the main spins and their couplings within 15%, in HSE06 or on a mesh if one was run. Spins and tensors are averaged over it, since the supercell and its k-point often have less symmetry than the defect. Where they split like nuclei by more than that, the group found is too low. A shell is the nuclei of one element that lie about as far from the defect's middle and whose principal values match within about 5% of the largest, by symmetry or by chance. Its values are their mean, and its place, neighbours and axis are those of one of them. Only the defect's own atoms, those with the most spin and the most strongly coupled are given, and none that lies nearly as close to the defect's image in the next cell. The values are for one frozen structure, whose spin can be gathered on fewer atoms than ESR finds. A real centre that hops or tunnels between like distortions shows their average, and one on another of the host's sites may differ.", "approximate_point_group": "C1", "shells": [{"nucleus": "⁵⁷Fe", "count": 1, "role": "the defect's own and the one with the most spin in HSE06", "place_Å": "-1.57 0.00 0.22", "neighbours": "4 N at 1.96 to 1.98 Å", "spin_on_each_atom": {"HSE06": 4.145, "DD-PBE0": 4.078, "r²SCAN": 4.005, "PBEsol": 3.844, "PBEsol on the mesh": 3.844}, "spin_in_its_sphere_in_HSE06": {"s": 0.017, "p": 0.089, "d": 3.944}, "isotropic_a_MHz": {"HSE06": -12.8, "DD-PBE0": -12.1, "r²SCAN": -9.05, "PBEsol": -9.36, "PBEsol on the mesh": -9.36}, "core's_part_of_a_in_HSE06_MHz": -22.9, "axial_b_MHz": {"HSE06": -0.04, "DD-PBE0": -0.05, "r²SCAN": -0.04, "PBEsol": -0.06, "PBEsol on the mesh": -0.06}, "principal_values_in_HSE06_MHz": [-12.9, -12.8, -12.8]}, {"nucleus": "⁹Be", "count": 1, "role": "the defect's own", "place_Å": "1.57 0.00 -0.22", "from_the_nearest_atom_with_the_most_spin_Å": 3.16, "neighbours": "3 N at 1.71 to 1.72 Å", "spin_on_each_atom": {"HSE06": 0.02, "DD-PBE0": 0.021, "r²SCAN": 0.018, "PBEsol": 0.024, "PBEsol on the mesh": 0.025}, "spin_in_its_sphere_in_HSE06": {"s": 0.001, "p": 0.004}, "isotropic_a_MHz": {"HSE06": -0.35, "DD-PBE0": -0.43, "r²SCAN": -0.31, "PBEsol": -0.75, "PBEsol on the mesh": -0.79}, "axial_b_MHz": {"HSE06": -0.25, "DD-PBE0": -0.25, "r²SCAN": -0.26, "PBEsol": -0.27, "PBEsol on the mesh": -0.26}, "principal_values_in_HSE06_MHz": [-0.85, -0.23, 0.02], "axis_of_b_in_HSE06": "0.99 -0.13 -0.11", "quadrupole_coupling_eQVzz/h_MHz": {"HSE06": 2.09, "DD-PBE0": 2.07, "r²SCAN": 2.0, "PBEsol": 1.95, "PBEsol on the mesh": 1.96}, "η_in_HSE06": 0.02}, {"nucleus": "¹⁴N", "count": 1, "place_Å": "1.55 0.00 2.45", "from_the_nearest_atom_with_the_most_spin_Å": 3.83, "neighbours": "3 Ga at 1.94 Å", "spin_on_each_atom": {"HSE06": 0.803, "DD-PBE0": 0.774, "r²SCAN": 0.745, "PBEsol": 0.57, "PBEsol on the mesh": 0.613}, "spin_in_its_sphere_in_HSE06": {"s": 0.021, "p": 0.516}, "isotropic_a_MHz": {"HSE06": 5.05, "DD-PBE0": 4.58, "r²SCAN": 8.69, "PBEsol": 3.07, "PBEsol on the mesh": 3.3}, "core's_part_of_a_in_HSE06_MHz": -6.25, "axial_b_MHz": {"HSE06": 6.14, "DD-PBE0": 5.96, "r²SCAN": 5.81, "PBEsol": 4.33, "PBEsol on the mesh": 4.66}, "principal_values_in_HSE06_MHz": [17.3, -1.17, -1.01], "axis_of_b_in_HSE06": "0.01 0.00 1.00", "quadrupole_coupling_eQVzz/h_MHz": {"HSE06": 4.55, "DD-PBE0": 4.33, "r²SCAN": 4.01, "PBEsol": 2.56, "PBEsol on the mesh": 2.94}, "η_in_HSE06": 0.01}, {"nucleus": "⁶⁹Ga", "count": 1, "place_Å": "3.20 0.95 2.84", "from_the_nearest_atom_with_the_most_spin_Å": 5.52, "neighbours": "4 N at 1.93 to 1.95 Å", "spin_on_each_atom": {"HSE06": -0.005, "DD-PBE0": -0.005, "r²SCAN": -0.007, "PBEsol": -0.002, "PBEsol on the mesh": -0.002}, "spin_in_its_sphere_in_HSE06": {"s": -0.005, "p": -0.011, "d": 0.009}, "isotropic_a_MHz": {"HSE06": -16.1, "DD-PBE0": -15.5, "r²SCAN": -16.4, "PBEsol": -12.4, "PBEsol on the mesh": -12.9}, "axial_b_MHz": {"HSE06": 0.12, "DD-PBE0": 0.18, "r²SCAN": 0.2, "PBEsol": 0.37, "PBEsol on the mesh": 0.37}, "principal_values_in_HSE06_MHz": [-16.3, -16.1, -15.8], "quadrupole_coupling_eQVzz/h_MHz": {"HSE06": 14.3, "DD-PBE0": 14.1, "r²SCAN": 13.6, "PBEsol": 12.6, "PBEsol on the mesh": 12.9}, "η_in_HSE06": 0.21}, {"nucleus": "⁶⁹Ga", "count": 1, "place_Å": "1.55 -1.90 2.84", "from_the_nearest_atom_with_the_most_spin_Å": 4.5, "neighbours": "4 N at 1.93 to 1.95 Å", "spin_on_each_atom": {"HSE06": -0.005, "DD-PBE0": -0.005, "r²SCAN": -0.006, "PBEsol": -0.001, "PBEsol on the mesh": -0.001}, "spin_in_its_sphere_in_HSE06": {"s": -0.005, "p": -0.011, "d": 0.009}, "isotropic_a_MHz": {"HSE06": -16.1, "DD-PBE0": -15.5, "r²SCAN": -16.3, "PBEsol": -12.4, "PBEsol on the mesh": -12.8}, "axial_b_MHz": {"HSE06": 0.16, "DD-PBE0": 0.2, "r²SCAN": 0.25, "PBEsol": 0.39, "PBEsol on the mesh": 0.38}, "principal_values_in_HSE06_MHz": [-16.3, -16.2, -15.7], "axis_of_b_in_HSE06": "0.50 -0.43 0.75", "quadrupole_coupling_eQVzz/h_MHz": {"HSE06": 14.2, "DD-PBE0": 14.0, "r²SCAN": 13.6, "PBEsol": 12.6, "PBEsol on the mesh": 12.9}, "η_in_HSE06": 0.21}, {"nucleus": "⁶⁹Ga", "count": 1, "place_Å": "-0.09 0.95 2.85", "from_the_nearest_atom_with_the_most_spin_Å": 3.16, "neighbours": "4 N at 1.93 to 1.95 Å", "spin_on_each_atom": {"HSE06": 0.003, "DD-PBE0": 0.005, "r²SCAN": 0.004, "PBEsol": 0.012, "PBEsol on the mesh": 0.012}, "spin_in_its_sphere_in_HSE06": {"s": -0.004, "p": -0.005, "d": 0.011}, "isotropic_a_MHz": {"HSE06": -11.2, "DD-PBE0": -10.0, "r²SCAN": -10.3, "PBEsol": -4.66, "PBEsol on the mesh": -4.78}, "axial_b_MHz": {"HSE06": 0.76, "DD-PBE0": 0.78, "r²SCAN": 0.79, "PBEsol": 0.84, "PBEsol on the mesh": 0.84}, "principal_values_in_HSE06_MHz": [-12.3, -11.6, -9.66], "axis_of_b_in_HSE06": "0.80 0.41 0.44", "quadrupole_coupling_eQVzz/h_MHz": {"HSE06": 13.3, "DD-PBE0": 13.0, "r²SCAN": 12.5, "PBEsol": 11.2, "PBEsol on the mesh": 11.6}, "η_in_HSE06": 0.23}, {"nucleus": "⁶⁹Ga", "count": 1, "place_Å": "-3.22 -2.76 0.23", "from_the_nearest_atom_with_the_most_spin_Å": 3.22, "neighbours": "4 N at 1.94 to 1.96 Å", "spin_on_each_atom": {"HSE06": 0.009, "DD-PBE0": 0.01, "r²SCAN": 0.011, "PBEsol": 0.015, "PBEsol on the mesh": 0.015}, "spin_in_its_sphere_in_HSE06": {"s": 0.002, "p": 0.005, "d": 0.004}, "isotropic_a_MHz": {"HSE06": 5.8, "DD-PBE0": 6.45, "r²SCAN": 6.84, "PBEsol": 9.27, "PBEsol on the mesh": 9.73}, "axial_b_MHz": {"HSE06": 0.82, "DD-PBE0": 0.87, "r²SCAN": 0.87, "PBEsol": 1.01, "PBEsol on the mesh": 1.0}, "principal_values_in_HSE06_MHz": [7.44, 5.3, 4.66], "axis_of_b_in_HSE06": "0.79 0.54 -0.28", "quadrupole_coupling_eQVzz/h_MHz": {"HSE06": 2.23, "DD-PBE0": 2.15, "r²SCAN": 2.15, "PBEsol": 1.87, "PBEsol on the mesh": 1.9}, "η_in_HSE06": 0.55}, {"nucleus": "⁶⁹Ga", "count": 1, "place_Å": "-1.63 -1.84 -2.36", "from_the_nearest_atom_with_the_most_spin_Å": 3.17, "neighbours": "4 N at 1.95 Å", "spin_on_each_atom": {"HSE06": 0.009, "DD-PBE0": 0.009, "r²SCAN": 0.01, "PBEsol": 0.013, "PBEsol on the mesh": 0.013}, "spin_in_its_sphere_in_HSE06": {"s": 0.002, "p": 0.004, "d": 0.003}, "isotropic_a_MHz": {"HSE06": 5.33, "DD-PBE0": 5.85, "r²SCAN": 6.19, "PBEsol": 8.31, "PBEsol on the mesh": 8.61}, "axial_b_MHz": {"HSE06": 0.84, "DD-PBE0": 0.89, "r²SCAN": 0.89, "PBEsol": 1.06, "PBEsol on the mesh": 1.06}, "principal_values_in_HSE06_MHz": [7.0, 4.79, 4.18], "axis_of_b_in_HSE06": "0.00 0.14 0.99", "quadrupole_coupling_eQVzz/h_MHz": {"HSE06": 3.17, "DD-PBE0": 3.27, "r²SCAN": 3.38, "PBEsol": 3.55, "PBEsol on the mesh": 3.68}, "η_in_HSE06": 0.02}], "agreement_between_methods": {"about": "Each is against HSE06. The overlap is 1 − Σ|s − s′|/Σ(|s| + |s′|) over all atoms, and is 1 where their spins are the same. The counts and the mean are over the shells above that have a principal value of 5 MHz or more in HSE06, and the mean is of the changes' sizes, in the principal value whose axis lies nearest to that of HSE06's largest.", "DD-PBE0": {"overlap_of_the_atoms'_spins": 0.98, "shells_with_the_same_sign_of_a": "7 of 7", "same_strongest_shell": true, "mean_change_in_the_largest_principal_value_percent": 6}, "r²SCAN": {"overlap_of_the_atoms'_spins": 0.97, "shells_with_the_same_sign_of_a": "7 of 7", "same_strongest_shell": true, "mean_change_in_the_largest_principal_value_percent": 12}, "PBEsol": {"overlap_of_the_atoms'_spins": 0.91, "shells_with_the_same_sign_of_a": "7 of 7", "same_strongest_shell": false, "mean_change_in_the_largest_principal_value_percent": 36}}, "host_crystal": {"space_group": "P6_3mc", "primitive_cell_Å": ["3.1839 0.0000 0.0000", "-1.5920 2.7574 0.0000", "0.0000 0.0000 5.1846"], "supercell_matrix": [[3, -1, 1], [-2, -3, 2], [1, -2, -2]], "nearest_image_Å": 12.6}, "run_times": ["a rough start in PBEsol or PBEsol+U, an HSE06 relaxation, and the couplings in HSE06 and then in the three other methods, and in PBEsol on a mesh, in VASP (156 atoms): 11,906 s on 32 vCPUs (Intel Xeon).", "a rough start in PBEsol or PBEsol+U and an HSE06 relaxation of the other state, in VASP (156 atoms): 19,036 s on 32 vCPUs (AMD EPYC)."]}